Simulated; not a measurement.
{"formula": "Mg2Pd2In", "space_group": "P4/mbm", "property": "Bader charges", "method": {"name": "r²SCAN, with Bader's analysis of the density", "program": "our DFT code", "known_error": "In our tests on over 100 crystals, our DFT code's and VASP's mean charges of an element differed by 0.01 e in the median, and by about 0.3 e at most, in perchlorates, where our DFT code's match a calculation with all the electrons."}, "notes": ["A Bader charge is not an oxidation state: in a salt it's usually smaller, and in an alloy it also counts how the atoms share the space.", "Our own script averages the atoms' charges, and gives any maximum of the density on a bond between two like atoms of a non-metal or metalloid to those atoms.", "Electrons between the atoms, as in an electride, count as an atom's unless the density has a maximum there."], "structure": {"cell": {"a": 7.285, "c": 3.363}, "sites": [["Mg", "4g", 0.151, 0.651, 0], ["Pd", "4h", 0.355, 0.855, 0.5], ["In", "2b", 0, 0, 0.5]], "relaxed_in": "r²SCAN", "starting_structure": "a calculated one from the Alexandria database"}, "values": {"mean_charges_e": {"Mg": 1.58, "Pd": -1.59, "In": 0.02}, "mean_basin_volumes_Å3": {"Mg": 5.9, "Pd": 26.9, "In": 23.5}}, "ground_state": {"method": "r²SCAN", "program": "our DFT code", "energy_above_hull_meV_per_atom": 34, "magnetic_order": "none"}, "notes_on_the_results": {"notes": ["The remaining notes are on the crystal's structure and ground state.", "Another structure of this formula, one built by analogy with a form of Ca₂Pd₂In, in space group R-3m, lies 5 meV per atom below the crystal."]}, "run_times": {"this_property": ["Our DFT code, r²SCAN single point with Bader charges (10 atoms, 500 k-points): 27 s on 4 vCPUs (Intel Xeon)."]}}